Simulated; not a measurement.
{"formula": "Tm2Ti2O7", "space_group": "Fd-3m", "property": "point defect", "of": {"defect": "Cl on O's site", "site_is_one_of": [["O", "8a", 0.125, 0.125, 0.125], ["O", "48f", 0.4176, 0.125, 0.125]]}, "method": {"name": "HSE06 supercell at one k-point, with the atoms held where r²SCAN left them after a search in PBEsol, and corrected for its size", "program": "VASP 6.6.1, with our DFT code for the band gap and the permittivities, and pydefect 0.10.1 for the correction"}, "notes": ["Charges from +1 to −1 were calculated, in a supercell of 88 atoms whose images lie 10.0 Å apart. There, at one mean-value k-point, away from Γ, VASP relaxed eleven defect structures with PBEsol, and then, with r²SCAN, the best at each charge that the defect held. A relaxation stops, often at its first step in the second functional, once it is predicted to gain under 4 meV more in the first or 8 meV in the second, and that gain is counted. One that runs out of steps may have up to 50 meV left. The size correction (after Kumagai and Oba) uses a static permittivity of over 200.", "Only the nearest neighbours are listed, so longer bonds may be left out.", "In such a compound of Ti, HSE06's gap may be too wide as well as too narrow, and the levels' depths err with it.", "The remaining notes are on the crystal's structure and ground state.", "A real form can lie above another if it is made at high pressure or temperature. DFT can also misrank two forms, as r²SCAN puts rutile above anatase, and hcp Co above bcc.", "Tm is calculated as trivalent, with its 4f electrons held in the core, so their moment and levels are left out. Its PAW file is pslibrary's, regenerated with an added f projector that was set by agreement with VASP.", "Tm's empty 4f level may really lie below the conduction band, and narrow the gap.", "The gap in r²SCAN is usually too narrow, unless a real 4f level lies inside it."], "caution": "Some of these results are doubtful; see the notes after them.", "values": {"host_band_gap_eV": 4.41, "stable_charges": null, "transition_levels": [{"charges": "+1/-1", "above_valence_band_eV": null, "below_conduction_band_eV": null}]}, "structure": {"origin_choice": 2, "cell": {"a": 9.996}, "sites": [["Tm", "16c", 0, 0, 0], ["Ti", "16d", 0.5, 0.5, 0.5], ["O", "8a", 0.125, 0.125, 0.125], ["O", "48f", 0.4176, 0.125, 0.125]], "relaxed_in": "r²SCAN", "starting_structure": "a calculated one from the Materials Project"}, "ground_state": {"method": "r²SCAN", "program": "our DFT code", "energy_above_hull_meV_per_atom": 16, "magnetic_order_without_4f_moments": "none"}, "notes_on_the_results": {"notes": ["VASP then ran HSE06 on three of the defect's structures and on the perfect cell, with the atoms held. Those are the states that were stable in r²SCAN or might become so, and the hybrid hasn't tested any other charge. The valence-band top is the perfect cell's highest level, moved by r²SCAN's step from its k-point to the true top, and the gap of 4.4 eV is HSE06's by our DFT code. The 4f electrons of Tm are held in the core, so any band edge, level or trapping that they would bring is left out.", "The study in r²SCAN has these doubts. At a charge of −1, but for the move of the conduction-band bottom to HSE06's, electrons are bound hardly more deeply than in the perfect crystal, if at all, and may lie on the host. So that charge isn't counted. Whether a charge more negative than +1 is stable isn't known, since that turns on an energy that this method can't give. The hybrid ran only on its structures, so a level beside a charge of −1 isn't settled here either.", "As the Fermi level rises through the gap, the defect's charge seems to go from +1 to −1. (+1/−1) isn't settled, and came out 3.51 eV above the valence-band top and 0.90 eV below the conduction-band bottom. It takes more than one electron at once (negative U), and there the charge 0 lies 0.14 eV higher.", "Counting from the valence-band top, the study from r²SCAN's energies, in the same gap, has (+1/−1) at 3.40 eV. Not all of that study's levels are settled.", "At a charge of +1, it has 2 Ti at 2.36 Å, 2 Tm at 2.69 Å and 4 O at 2.68 Å, where O had 2 Ti at 1.95 Å, 2 Tm at 2.43 Å and 4 O at 2.57 Å. At a charge of −1, it has 2 Ti at 2.38 Å, 4 O at 2.69 Å and 2 Tm at 2.70 Å, where O had 2 Ti at 1.95 Å, 2 Tm at 2.43 Å and 4 O at 2.57 Å.", "It didn't settle on every site, so a lower one may have been missed. Not every starting structure settled in the search for a distortion that traps an electron at a charge of +1, so a lower state at a charge of 0 may have been missed.", "The remaining notes are on the crystal's structure and ground state.", "The crystal lies 16 meV per atom above another structure of this formula, one from the Materials Project in space group P2_1."], "on_the_method": {"known_error": "Twenty donors' levels were 0.13 eV from measured ones on average, but the eight deeper than 0.1 eV were 0.3 off and the worst 1.2."}}, "run_times": {"this_property": ["Our DFT code, r²SCAN single point (22 atoms, 4×4×4 k-mesh): 8 s on 4 vCPUs (AMD EPYC).", "Our DFT code, HSE06 single point with band energies (22 atoms, 3×3×3 k-mesh, bands at 1 k-point): 32 s on 16 vCPUs (AMD EPYC).", "Our DFT code, r²SCAN single point with band energies (22 atoms, 4×4×4 k-mesh, bands at 4 k-points): 5 s on 4 vCPUs (AMD EPYC).", "Our DFT code, r²SCAN DFPT Γ-point phonons, permittivity and Born charges with their ground state (22 atoms, 4×4×4 k-mesh, 6×6×6 k-mesh for the field's response in a reduced basis): 6.0 min on 16 vCPUs (AMD EPYC).", "pydefect, finite-size charge corrections, 15 runs: 2 to 3 s each on 4 vCPUs, summing to 39 s.", "Its runs, timed or not, include those on the perfect crystal, and the semilocal search for the defect's structures."]}}